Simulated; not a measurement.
{"formula": "Sr2Zn3", "space_group": "Cmcm", "property": "Bader charges", "method": {"name": "r²SCAN, with Bader's analysis of the density", "program": "our DFT code", "known_error": "In our tests on over 100 crystals, our DFT code's and VASP's mean charges of an element differed by 0.01 e in the median, and by about 0.3 e at most, in perchlorates, where our DFT code's match a calculation with all the electrons."}, "notes": ["Sites are numbered by element in the order of the structure's list, and are given only where an element's atoms differ by 0.05 e or more.", "A Bader charge is not an oxidation state: in a salt it's usually smaller, and in an alloy it also counts how the atoms share the space.", "Our own script averages the atoms' charges, and gives any maximum of the density on a bond between two like atoms of a non-metal or metalloid to those atoms.", "Electrons between the atoms, as in an electride, count as an atom's unless the density has a maximum there."], "values": {"mean_charges_e": {"Sr": 1.29, "Zn": -0.86}, "charges_of_unlike_sites_e": {"Sr1": 1.36, "Sr2": 1.23, "Zn1": -0.73, "Zn2": -0.69, "Zn3": -1.16}, "mean_basin_volumes_Å3": {"Sr": 22.9, "Zn": 30.9}}, "structure": {"cell": {"a": 4.411, "b": 27.96, "c": 4.491}, "sites": [["Sr", "4c", 0, 0.0681, 0.25], ["Sr", "4c", 0, 0.7983, 0.25], ["Zn", "4c", 0, 0.3847, 0.25], ["Zn", "4c", 0, 0.4768, 0.25], ["Zn", "4c", 0, 0.6628, 0.25]], "relaxed_in": "r²SCAN", "starting_structure": "a calculated one from the Alexandria database"}, "ground_state": {"method": "r²SCAN", "program": "our DFT code", "energy_above_hull_meV_per_atom": 2, "magnetic_order": "none"}, "run_times": {"this_property": ["Our DFT code, r²SCAN single point with Bader charges (10 atoms, 432 k-points): 13 s on 16 vCPUs (AMD EPYC)."]}}